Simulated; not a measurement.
{"formula": "Tl2GeSe2S", "space_group": "C2/m", "property": "band gap", "method": {"name": "HSE06, without phonons or spin–orbit coupling, but for the values that name the coupling", "program": "dft", "known_error": "In our tests on 150 semiconductors to which it gave 1 to 4 eV, HSE06 missed the measured gap by 0.3 eV on average, and was up to about 1 eV too narrow in ionic ones."}, "notes": ["HSE06's band edges were sought on its k-mesh, at points where the ground state's bands lie at or near their edges, and where its own levels pointed to a narrower gap. So a place that symmetry doesn't fix is usually taken from those bands, and is only rough.", "The change that spin–orbit coupling makes to the gap is from HSE06 made self-consistent with it.", "In our tests on 16 gaps under 4 eV, HSE06 with the coupling was 0.2 eV narrower than measured on average, and it can be 1 eV narrower in an ionic crystal.", "Coordinates of k are in the reciprocal axes of the conventional cell."], "structure": {"cell": {"a": 12.69, "b": 6.692, "c": 9.441, "beta": 122.26}, "sites": [["Tl", "4i", 0.11, 0, 0.3883], ["Tl", "4i", 0.2902, 0, 0.1637], ["Ge", "4i", 0.3886, 0, 0.8196], ["Se", "4i", 0.1855, 0, 0.7598], ["Se", "4i", 0.4092, 0, 0.5907], ["S", "4g", 0, 0.2483, 0]], "relaxed_in": "r²SCAN+rVV10", "starting_structure": "a calculated one from the Open Quantum Materials Database"}, "values": {"band_gap_eV": 1.78, "gap_type": "indirect", "valence_top_at": "near k = (0.25, 0.52, −0.08)", "conduction_bottom_at": "near k = (0.13, 0, −0.02)", "least_direct_gap_eV": 2.14, "least_direct_gap_at": "near k = (0.4, 0, 0.3)", "band_gap_with_spin_orbit_eV": 1.69, "least_direct_gap_with_spin_orbit_eV": 2.02}, "ground_state": {"method": "r²SCAN+rVV10", "program": "dft", "energy_above_hull_meV_per_atom": 0, "band_gap_eV": 1.41, "band_gap_with_spin_orbit_eV": 1.33, "magnetic_order": "none"}, "run_times": {"this_property": ["HSE06 single point with band energies, 2 runs (12 atoms): 27 s (12 k-points, bands at 3 k-points) and 46 s (48 k-points, bands at 9 k-points) on 16 vCPUs (Intel Xeon).", "HSE06+SOC single point with band energies (12 atoms, 12 k-points, bands at 3 k-points): 76 s on 32 vCPUs (Intel Xeon).", "Together these used 60 vCPU-minutes."]}}